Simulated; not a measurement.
{"formula": "ZrPoO", "space_group": "P4/nmm", "property": "relaxed structure and formation energy", "method": {"name": "r²SCAN+rVV10", "program": "our DFT code", "known_error": "On layered crystals in our tests, it missed measured formation enthalpies by 0.08 eV per atom and volumes by 1.9% on average."}, "notes": ["A learned potential took the relaxation's first steps, and DFT finished it. No distortion of lower symmetry was looked for, except any that an order of spins or orbitals brings, so the crystal may be unstable against one.", "The values with spin–orbit coupling rest on a further run, with no atom moved. All the others leave it out. In our tests on six compounds, our DFT code and VASP differed by 0.01 eV per atom on average in the coupling's effect on the formation energy. The states at the Fermi level that it has with the coupling are averaged over about 0.1 eV.", "The hull is built from a list of measured and predicted phases of these elements, in the same method. Most of those were relaxed by a learned potential and then loosely by DFT, which in a few left the potential's cell as it was.", "In our tests the cohesive energies of 22 transition metals missed by 0.4 eV per atom on average, and a compound carries its elements' errors in proportion.", "Without spin–orbit coupling, which lowers free atoms of Tl, Pb, Bi and Po, the cohesive energy is too high.", "The density takes Po's mass number as 209.", "Our list of phases has no other structure of this formula, so none was compared.", "Nearly all the compounds of Po from which the hull is built are copies of like elements' compounds, so a missing competing phase is likelier than usual.", "Polonium has no stable isotope, so this crystal is radioactive.", "Without spin–orbit coupling, the gap in r²SCAN+rVV10 of a compound of Pb, Bi or Po can be far wider than the real one, as it is in PbTe and Bi₂Te₃.", "With spin–orbit coupling a gap in r²SCAN+rVV10 is usually too narrow, so it needn't be nearer the real one than the gap without."], "caution": "Some of these results are doubtful; see the notes after them.", "structure": {"origin_choice": 2, "cell": {"a": 3.694, "c": 9.264}, "sites": [["Zr", "2c", 0.25, 0.25, 0.1263], ["Po", "2c", 0.25, 0.25, 0.6821], ["O", "2a", 0.75, 0.25, 0]], "relaxed_in": "r²SCAN+rVV10", "before_relaxation": {"source": "a guess, made by putting other elements into another crystal's structure, with its cell estimated from like compounds, by learned potentials and a fit to DFT's volumes", "space_group": "P4/nmm", "origin_choice": 2, "cell": {"a": 3.727, "c": 9.294}, "sites": [["Zr", "2c", 0.25, 0.25, 0.1196], ["Po", "2c", 0.25, 0.25, 0.6833], ["O", "2a", 0.75, 0.25, 0]]}}, "values": {"formation_energy_eV_per_atom": -2.252, "energy_above_hull_meV_per_atom": 24, "cohesive_energy_eV_per_atom": 6.01, "band_gap_eV": 0.47, "gap_is_direct": false, "least_direct_gap_eV": 0.93, "density_g_per_cm3": 8.31, "volume_Å3_per_atom": 21.07, "magnetic_order": "none", "formation_energy_with_spin_orbit_eV_per_atom": -2.189, "band_gap_with_spin_orbit_eV": 0.0, "states_at_fermi_level_with_spin_orbit_per_eV_per_atom": 0.16, "dimensions_of_bonding": 2, "is_polar": false, "nearest_neighbours_Å": {"Zr–O": 2.19, "Zr–Po": 3.16}, "neighbours": {"Zr": "4 O at 2.19 Å, 4 Po at 3.16 Å and 8 Zr (4 at 3.51 and 4 at 3.69 Å)", "Po": "4 Zr at 3.16 Å and 4 Po at 3.69 Å", "O": "4 Zr at 2.19 Å [OZr₄ tetrahedron, angles 107 to 115°]"}, "lowest_mixture_of_other_formulas": [{"formula": "ZrO2", "space_group": "P2_1/c", "share_of_atoms": 0.5, "formation_energy_eV_per_atom": -3.802, "structure_is_from": "the Materials Project"}, {"formula": "ZrPo2", "space_group": "P-3m1", "share_of_atoms": 0.5, "formation_energy_eV_per_atom": -0.75, "structure_is_by_analogy": true}], "energy_above_that_mixture_meV_per_atom": 24}, "notes_on_the_results": {"notes": ["With a gap as narrow as this crystal's, r²SCAN+rVV10 can put the wrong valley lowest, as it does in Ge.", "Through its 4 O, Zr shares edges with 4 Zr, and corners with 4 Zr (Zr–O–Zr 115°). That count leaves out Po.", "The strongest bonds, judged by their lengths, form layers, and the shortest contact between those is Po–Po at 4.27 Å.", "The formation energy is relative to ω-Zr (lower in r²SCAN+rVV10 than its usual form), simple cubic Po and O₂ molecules.", "The relaxed crystal is itself among the listed phases, one built by analogy with a form of ZrOTe.", "No moments survive from a start with parallel spins.", "The band gap is indirect, from a point near k = (0.2, 0, 0) to a point near k = (0.3, 0.3, 0.5). The least direct gap lies at Γ. Here k is in the reciprocal axes of the conventional cell.", "With spin–orbit coupling it has no gap, as the valence and conduction bands overlap by at least 0.09 eV."]}, "run_times": {"relaxation_and_ground_state": ["The learned potential PET-MAD, first guess at the structure, which DFT may not use (6 atoms): 10 s on 4 vCPUs (AMD EPYC).", "Our DFT code, r²SCAN+rVV10 single point, 3 runs (6 atoms): from 10 s (100 k-points) to 31 s (72 k-points, spin-polarised) on 4 vCPUs (Intel Xeon), summing to 59 s.", "Our DFT code, r²SCAN+rVV10 relaxation, 2 runs (6 atoms): 2.0 min (294 k-points, 8 steps) and 3.5 min (128 k-points, 19 steps) on 4 vCPUs (Intel Xeon).", "Our DFT code, r²SCAN+rVV10 single point with band energies, 2 runs (6 atoms, 196 k-points): 7 s (bands at 17 k-points) and 24 s (bands at 95 k-points) on 4 vCPUs (Intel Xeon).", "Our DFT code, r²SCAN+rVV10+SOC single point with band energies (6 atoms, 100 k-points, bands at 14 k-points): 63 s on 4 vCPUs (Intel Xeon).", "Our DFT code, r²SCAN+rVV10+SOC single point with density of states (6 atoms, 144 k-points, 1,152-point k-mesh for the density of states): 47 s on 16 vCPUs (Intel Xeon).", "Together these used 45 vCPU-minutes."]}}